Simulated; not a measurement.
{"formula": "NH4CdCl3", "space_group": "Pnma", "property": "electric field gradients and quadrupole couplings", "method": {"name": "r²SCAN+rVV10", "program": "dft", "known_error": "In our tests on 74 crystals, 83 quadrupole couplings of various elements lay typically 10% from the measured ones, and within 25% four times in five, though small ones can be far off."}, "notes": ["The gradients are for atoms at rest. Vzz is the tensor's principal value of largest size. A coupling is the size of eQVzz/h, for the isotope's tabulated quadrupole moment Q (Stone, IAEA, INDC(NDS)-0833, 2021). A site's number counts its element's sites in the structure's order.", "Our tests had no ²H, and no ¹⁴N in a molecule. Where water or a CH₃, NH₃ or NH₄ group turns, a measured coupling is an average, and can be far smaller.", "The remaining notes are on the crystal's structure and ground state.", "The gap in r²SCAN+rVV10 is typically 20 to 30% too narrow, by our tests."], "caution": "Some of these results are doubtful; see the notes after them.", "structure": {"cell": {"a": 9.013, "b": 3.988, "c": 14.549}, "sites": [["N", "4c", 0.059, 0.25, 0.1762], ["H", "4c", 0.0282, 0.25, 0.1084], ["H", "4c", 0.4653, 0.25, 0.2841], ["H", "8d", 0.1227, 0.0445, 0.1923], ["Cd", "4c", 0.3347, 0.25, 0.9421], ["Cl", "4c", 0.2209, 0.25, 0.7826], ["Cl", "4c", 0.3309, 0.25, 0.5034], ["Cl", "4c", 0.4752, 0.25, 0.102]], "relaxed_in": "r²SCAN+rVV10", "starting_structure": "a calculated one from the Materials Project"}, "values": {"sites": {"N": {"Vzz_1e21_V_per_m2": 0.17, "asymmetry": 0.77, "isotope": "14N", "quadrupole_coupling_size_MHz": 0.084, "highest_NQR_line_MHz": 0.079}, "H1": {"Vzz_1e21_V_per_m2": 3.07, "asymmetry": 0.0, "isotope": "2H", "quadrupole_coupling_size_MHz": 0.212, "highest_NQR_line_MHz": 0.159}, "H2": {"Vzz_1e21_V_per_m2": 3.13, "asymmetry": 0.01, "isotope": "2H", "quadrupole_coupling_size_MHz": 0.216, "highest_NQR_line_MHz": 0.163}, "H3": {"Vzz_1e21_V_per_m2": 3.0, "asymmetry": 0.01, "isotope": "2H", "quadrupole_coupling_size_MHz": 0.207, "highest_NQR_line_MHz": 0.156}, "Cd": {"Vzz_1e21_V_per_m2": -4.21, "asymmetry": 0.96}, "Cl1": {"Vzz_1e21_V_per_m2": 7.27, "asymmetry": 0.48, "Vzz_axis": "at 68° to the line to its nearest atom, an H", "isotope": "35Cl", "quadrupole_coupling_size_MHz": 14.4, "highest_NQR_line_MHz": 7.46}, "Cl2": {"Vzz_1e21_V_per_m2": -6.62, "asymmetry": 0.78, "Vzz_axis": "at 15° to the line to its nearest atom, an H", "isotope": "35Cl", "quadrupole_coupling_size_MHz": 13.1, "highest_NQR_line_MHz": 7.17}, "Cl3": {"Vzz_1e21_V_per_m2": -2.84, "asymmetry": 0.14, "Vzz_axis": "at 42° to the line to its nearest atom, an H", "isotope": "35Cl", "quadrupole_coupling_size_MHz": 5.6, "highest_NQR_line_MHz": 2.81}}}, "ground_state": {"method": "r²SCAN+rVV10", "program": "dft", "energy_above_hull_meV_per_atom": 0, "magnetic_order": "none"}, "notes_on_the_results": {"notes": ["By Löwdin's projections, Cl1's p orbital along the axis of Vzz holds 1.84 electrons, and the two across it 1.93 each on average; Cl2's p orbital along the axis of Vzz holds 1.95 electrons, and the two across it 1.88 each on average; Cl3's p orbital along the axis of Vzz holds 1.92 electrons, and the two across it 1.88 each on average. These counts move charge from anions to cations, so they compare only between sites with like neighbours, and to about 0.03 electron. In our tests an imbalance of under 0.2 electron followed the gradient poorly.", "Where the asymmetry is near 1, Vzz's sign and axis say little."]}, "run_times": {"this_property": ["r²SCAN+rVV10 single point with electric field gradients (36 atoms, 72 k-points): 13 s on 16 vCPUs (AMD EPYC).", "r²SCAN+rVV10 single point (36 atoms, 72 k-points): 19 s on 16 vCPUs (AMD EPYC).", "Together these used 8.5 vCPU-minutes."]}}